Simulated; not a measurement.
{"formula": "Pb5Ge3O11", "space_group": "P3", "property": "relaxed structure and ground state", "method": {"name": "PBE0", "program": "dft", "in_general": "The crystal is relaxed with density functional theory in a plane-wave PAW code, using PBE0, a hybrid functional with a quarter of exact exchange, with spin. DFT starts from a learned potential's guess (PET-MAD or PET-OMat) where that lies near the starting structure, and from the starting structure too where the guess goes far. A few collinear magnetic orders are tried wherever a moment survives, and the relaxation keeps the starting symmetry unless such an order lowers it. All this is at 0 K, for perfectly ordered crystals, without zero-point energy, spin–orbit coupling, a Hubbard U or long-range dispersion forces. Here r²SCAN relaxes each crystal first and searches its magnetic orders. PBE0 then relaxes it again on a coarser k-mesh, and its energy is corrected to the usual mesh by the change that r²SCAN shows between the two. In HSE06, where we tested it, that leaves an error of about 2 meV per atom in an insulator, and up to 20 in a metal. Where both functionals give a crystal no moments and a gap of over 0.15 eV, and r²SCAN shows that the coarser mesh displaces its structure, that is corrected in the same way.", "caveats": ["Spin–orbit coupling, which is left out, may narrow this gap. In our tests on 186 insulators with lead, pooled over methods from PBE and r²SCAN to hybrids and G₀W₀, it took 0.3 eV off the gap in the median, and up to 1.4."]}, "structure": {"cell": {"a": 10.363, "c": 10.816}, "sites": [["Pb", "1a", 0, 0, 0], ["Pb", "1a", 0, 0, 0.3241], ["Pb", "1a", 0, 0, 0.6407], ["Pb", "1b", "1/3", "2/3", 0.3299], ["Pb", "1b", "1/3", "2/3", 0.6735], ["Pb", "1b", "1/3", "2/3", 0.9913], ["Pb", "3d", 0.3958, 0.0542, 0.51], ["Pb", "3d", 0.4042, 0.0757, 0.1382], ["Pb", "3d", 0.4063, 0.3356, 0.8528], ["Ge", "3d", 0.0548, 0.7173, 0.1667], ["Ge", "3d", 0.054, 0.3279, 0.8306], ["Ge", "3d", 0.0659, 0.7104, 0.4684], ["O", "3d", 0.0255, 0.6285, 0.3157], ["O", "3d", 0.0852, 0.8346, 0.8687], ["O", "3d", 0.1556, 0.5239, 0.8319], ["O", "3d", 0.1688, 0.416, 0.1496], ["O", "3d", 0.1628, 0.1681, 0.4853], ["O", "3d", 0.1919, 0.1442, 0.1578], ["O", "3d", 0.1981, 0.4617, 0.4717], ["O", "3d", 0.2869, 0.0309, 0.6884], ["O", "3d", 0.3578, 0.0936, 0.9385], ["O", "3d", 0.4294, 0.4165, 0.0598], ["O", "3d", 0.4331, 0.4264, 0.5757]], "relaxed_in": "PBE0", "starting_structure": "a measured one from the Crystallography Open Database", "before_relaxation": {"space_group": "P3", "cell": {"a": 10.229, "c": 10.663}, "sites": [["Pb", "1a", 0, 0, 0], ["Pb", "1a", 0, 0, 0.3237], ["Pb", "1a", 0, 0, 0.6526], ["Pb", "1b", "1/3", "2/3", 0.3255], ["Pb", "1b", "1/3", "2/3", 0.6631], ["Pb", "1b", "1/3", "2/3", 0.9866], ["Pb", "3d", 0.3967, 0.0619, 0.5056], ["Pb", "3d", 0.4098, 0.0801, 0.1395], ["Pb", "3d", 0.4155, 0.3394, 0.8396], ["Ge", "3d", 0.0526, 0.715, 0.1665], ["Ge", "3d", 0.0536, 0.3258, 0.8255], ["Ge", "3d", 0.0627, 0.7098, 0.4707], ["O", "3d", 0.0218, 0.6218, 0.3171], ["O", "3d", 0.0808, 0.8297, 0.8602], ["O", "3d", 0.1507, 0.5223, 0.8276], ["O", "3d", 0.1659, 0.4175, 0.1643], ["O", "3d", 0.1685, 0.1623, 0.491], ["O", "3d", 0.1873, 0.1429, 0.1617], ["O", "3d", 0.1933, 0.4562, 0.4816], ["O", "3d", 0.2938, 0.0454, 0.6898], ["O", "3d", 0.3482, 0.0913, 0.9431], ["O", "3d", 0.425, 0.4213, 0.0585], ["O", "3d", 0.4408, 0.4292, 0.5841]]}}, "values": {"volume_Å3_per_atom": 17.65, "density_g_per_cm3": 7.08, "formation_energy_eV_per_atom": -1.438, "band_gap_eV": 4.38, "least_direct_gap_eV": 4.44, "magnetic_order": "none"}, "measured": ["Measured at 298 K: a = 10.229 Å and c = 10.663 Å (Baikie et al., Acta Crystallographica B, 2010; COD 2104666). The relaxed volume is 4.1% larger. In the measured cell, the relaxed fractional coordinates put every atom within 0.17 Å of its measured place."], "notes_on_the_results": {"notes": ["Relaxed Pb₅Ge₃O₁₁: space group P3, 57 atoms in the primitive cell, 17.65 Å³ per atom, 7.08 g/cm³", "Neighbours: Pb1 has 6 O (3 at 2.48 and 3 at 2.69 Å). Pb2 has 6 O (3 at 2.45 and 3 at 2.54 Å) [distorted PbO₆ trigonal prism]. Pb3, Pb5 and Pb6 have 6 O (3 at 2.40 to 2.42 and 3 at 2.86 to 2.87 Å) [3 more O at 3.29 to 3.36 Å]. Pb4 has 9 O (3 at 2.42, 3 at 3.00 and 3 at 3.02 Å) [PbO₃ trigonal pyramid]. Pb7 has 3 O (1 at 2.19, 1 at 2.25 and 1 at 2.30 Å) [PbO₃ trigonal pyramid]. Pb8 has 4 O at 2.23 to 2.64 Å [PbO₄, all to one side, with angles of 79 to 164°]. Pb9 has 4 O (3 at 2.20 to 2.48 and 1 at 2.79 Å) [PbO₄, all to one side, with angles of 76 to 163°; 1 more O at 3.11 Å]. Ge1, Ge2 and Ge3 have 4 O at 1.73 to 1.81 Å [GeO₄ tetrahedron, angles 102 to 115°]. O1 has 2 Ge at 1.80 and 1.81 Å (130° apart) and 1 Pb at 3.02 Å. O2 and O8 have 1 Ge at 1.74 to 1.75 Å and 2 Pb (1 at 2.19 to 2.20 and 1 at 2.69 to 2.87 Å). O3 and O7 have 1 Ge at 1.76 to 1.78 Å and 3 Pb (2 at 2.30 to 2.42 and 1 at 2.79 to 2.87 Å). O4 has 1 Ge at 1.75 Å and 3 Pb (1 at 2.23, 1 at 2.86 and 1 at 3.00 Å). O5, O9 and O10 have 1 Ge at 1.73 to 1.77 Å and 2 Pb at 2.24 to 2.48 Å. O6 has 1 Ge at 1.74 Å and 3 Pb (1 at 2.48, 1 at 2.54 and 1 at 2.64 Å). O11 has 1 Ge at 1.73 Å and 1 Pb at 2.25 Å (Ge–O–Pb 117°). The shortest Ge–Ge distance is 3.27 Å, Pb–Ge 3.37 Å and Pb–Pb 3.42 Å.", "Formation energy: −1.438 eV per atom, from fcc Pb (space group Fm-3m), Ge (space group Fd-3m) and O₂ molecules.", "Magnetism: no moments.", "r²SCAN had relaxed the crystal to 17.23 Å³ per atom.", "Band gap (PBE0): 4.38 eV, indirect, from A to L. The least direct gap is 4.44 eV, at L. Spin–orbit coupling, which is left out, may narrow this gap. In our tests on 186 insulators with lead, pooled over methods from PBE and r²SCAN to hybrids and G₀W₀, it took 0.3 eV off the gap in the median, and up to 1.4. On this structure r²SCAN's gap is 2.97 eV, and its least direct gap is 3.03 eV."]}, "run_times": {"this_calculation": ["The learned potential PET-MAD, first guess at the structure, which DFT may not use (57 atoms): 19 s on 4 vCPUs (Intel Xeon).", "r²SCAN single point, 3 runs (57 atoms): from 17 s (12 k-points, spin-polarised) to 63 s (4×4×4 k-mesh) on 16 vCPUs (AMD EPYC), summing to 1.8 min.", "r²SCAN single point (57 atoms, 9 k-points): 32 s on 4 vCPUs (AMD EPYC).", "r²SCAN relaxation (57 atoms, 12 k-points, 7 steps): 45 s on 16 vCPUs (Intel Xeon).", "PBE0 relaxation (57 atoms, 9 k-points, 7 steps): 2.9 min on 32 vCPUs (Intel Xeon).", "r²SCAN single point with band energies, 2 runs (57 atoms, 12 k-points, bands at 14 k-points): 26 to 42 s each on 16 vCPUs (AMD EPYC).", "PBE0 single point with band energies (57 atoms, 9 k-points, bands at 2 k-points): 1.9 min on 32 vCPUs (Intel Xeon).", "Together these used 3.6 vCPU-hours."]}}